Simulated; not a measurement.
{"formula": "Er3GaS6", "space_group": "Cmc2_1", "property": "electronic permittivity and Born charges", "method": {"name": "HSE06 perturbation theory, with the ions held, on the structure from r²SCAN", "program": "our DFT code", "known_error": "In our tests of HSE06 on 19 crystals without moments, the electronic permittivity was typically 2% from the measured one, and at worst 35% too low, but no tested crystal had 4f in the core."}, "notes": ["The indices and the reflectance, at normal incidence, hold well below the gap and above the vibrations, and the polarisability is by Clausius and Mossotti's relation. A single permittivity is a mean over directions, and the single index and the reflectance follow from the mean electronic permittivity. The principal indices are listed lowest first, and the birefringence is their spread.", "Tensors have x along a and y in the plane of a and b, and a Born tensor is that of the atom at its site's listed position, with a row for each direction of the field. An element's sites are numbered in the structure's order.", "The structure's stability wasn't tested in HSE06.", "The remaining notes are on the crystal's structure and ground state.", "Er is calculated as trivalent, with its 4f electrons held in the core, so their moment and levels are left out. Its PAW file is pslibrary's, regenerated with an added f projector that was set by agreement with VASP.", "The gap in r²SCAN is usually too narrow, but the 4f levels that are left out, above all Pr's and Tb's, can really lie inside a wide gap, and make the real one narrower still."], "caution": "Some of these results are doubtful; see the notes after them.", "structure": {"cell": {"a": 10.581, "b": 13.147, "c": 6.39}, "sites": [["Er", "4a", 0, 0.0975, 0], ["Er", "8b", 0.1849, 0.4006, 0.09], ["Ga", "4a", 0, 0.2987, 0.6259], ["S", "4a", 0, 0.2826, 0.2739], ["S", "4a", 0, 0.4596, 0.7726], ["S", "8b", 0.1659, 0.232, 0.8067], ["S", "8b", 0.1628, 0.0311, 0.2936]], "relaxed_in": "r²SCAN", "starting_structure": "a measured one from the Crystallography Open Database"}, "values": {"electronic_permittivity": 5.75, "refractive_index": 2.4, "principal_refractive_indices": [2.368, 2.404, 2.423], "birefringence": 0.055, "reflectance_below_the_gap": 0.169, "electronic_polarisability_Å3_per_formula_unit": 32.5, "electronic_permittivity_tensor": [[5.78, 0, 0], [0, 5.61, 0], [0, 0, 5.87]], "born_charges_e": [{"site": "Er1", "mean": 3.61, "tensor": [[3.71, 0, 0], [0, 3.57, -0.28], [0, -0.09, 3.55]]}, {"site": "Er2", "mean": 3.8, "tensor": [[4.08, 0.31, 0.25], [0.09, 3.65, -0.03], [0.03, -0.08, 3.66]]}, {"site": "Ga", "mean": 2.61, "tensor": [[2.3, 0, 0], [0, 2.37, -0.17], [0, 0.01, 3.16]]}, {"site": "S1", "mean": -2.27, "tensor": [[-1.95, 0, 0], [0, -2.06, 0.02], [0, 0.18, -2.8]]}, {"site": "S2", "mean": -2.32, "tensor": [[-2.34, 0, 0], [0, -2.46, 0.31], [0, 0.33, -2.15]]}, {"site": "S3", "mean": -2.19, "tensor": [[-2.23, 0.36, 0.09], [0.46, -2.39, -0.24], [0.27, -0.2, -1.95]]}, {"site": "S4", "mean": -2.42, "tensor": [[-2.72, -0.08, -0.47], [0.01, -1.98, -0.11], [-0.2, -0.09, -2.58]]}]}, "ground_state": {"method": "r²SCAN", "program": "our DFT code", "energy_above_hull_meV_per_atom": 0, "magnetic_order_without_4f_moments": "none"}, "notes_on_the_results": {"notes": ["The field's k-mesh was a little too coarse. So HSE06's response is corrected by two thirds of the change that r²SCAN shows from that mesh to a converged one, since HSE06's electronic permittivity changed by about that share in our tests. Uncorrected, the mean electronic permittivity is 5.67."]}, "run_times": {"this_property": ["Our DFT code, HSE06 single point (20 atoms, 16 k-points): 2.4 min on 16 vCPUs (Intel Xeon).", "Our DFT code, HSE06 DFPT permittivity and Born charges with their ground state (20 atoms, 16 k-points): 18 min on 32 vCPUs (Intel Xeon).", "Our DFT code, r²SCAN DFPT permittivity and Born charges with their ground state, 2 runs (20 atoms): 55 s (16 k-points) and 4.2 min (48 k-points, 288-point k-mesh for the field's response in a reduced basis) on 16 vCPUs (AMD EPYC).", "Together these used 11 vCPU-hours."]}}